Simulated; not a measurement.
{"formula": "MnMo6Se8", "space_group": "R-3", "property": "magnetic ground state among collinear orders", "method": {"name": "r²SCAN", "program": "dft", "known_error": "On metals of V to Ni other than oxides and halides in our tests, it told rightly whether a magnet has a net moment or is an antiferromagnet in 82 of 96, made strong magnets' net moments 14% too large on average, and gave moments to 13 of 22 that have no magnetic order. Its competing phases and elements may have used any of our builds. Put on one zero, their energies agreed within 0.13 meV per atom in nine of ten, but about one magnetic run in fifty ended in another state."}, "notes": ["The moments are spins alone, and a site's is that within a sphere whose radius is about 0.4 of its atom's shortest bond.", "Plain r²SCAN's moments in the antiferromagnetic metals that we tested were about right where the measured ones are large, but 1 to 2 μB too high where those are about 2 μB or less. Plain r²SCAN also gives moments, small or large, to many metals that have no magnetic order.", "Without a U, r²SCAN can turn an insulating sulfide or selenide with moments into a metal, as r²SCAN did GaV₄S₈ in our tests, though most such metals had no gap in HSE06 either."], "caution": "Some of these results are doubtful; see the notes after them.", "values": {"magnetic_order": "antiferromagnetic", "kind_of_order_is_decided_in_this_method": true, "net_moment_μB_per_formula_unit": 0.0, "site_moments_μB": {"Mn": [4.32, -4.32], "Mo": [0.09, -0.09, 0.06, -0.06]}, "list_of_orders": [{"order": "the ground state's order (spins opposed in 2/3 of the Mn–Mn pairs at 6.76 Å)", "energy_meV_per_magnetic_atom": -9.3}, {"order": "parallel spins", "energy_meV_per_magnetic_atom": 0}, {"order": "spins opposed in 1/3 of the Mn–Mn pairs at 6.76 Å", "energy_meV_per_magnetic_atom": 3.8}, {"order": "spins opposed in all of the Mn–Mn pairs at 6.76 Å", "energy_meV_per_magnetic_atom": 5.5}]}, "structure": {"cell": {"a": 9.745, "c": 11.237}, "sites": [["Mn", "3a", 0, 0, 0], ["Mo", "18f", 0.0181, 0.1667, 0.4014], ["Se", "6c", 0, 0, 0.2216], ["Se", "18f", 0.0054, 0.3815, 0.255]], "relaxed_in": "r²SCAN", "starting_structure": "a calculated one from the Alexandria database"}, "ground_state": {"method": "r²SCAN", "program": "dft", "energy_above_hull_meV_per_atom": 40}, "notes_on_the_results": {"notes": ["By their coarse meshes of k-points, the list's energies can be several meV off.", "Spins are opposed in 2/3 of the Mn–Mn pairs at 6.76 Å and in 2/3 at 9.37 Å. The spins form alternating (110) layers, 4.9 Å apart. With its spins parallel, the net moment is 4.38 μB per formula unit, which counts the spin outside the spheres too.", "This is the lowest state found from six collinear starts. The list's distances and energies, per Mn, are from rougher runs with fewer k-points, on the structure relaxed from parallel spins. With the two compared states relaxed and with the full k-points, this state lies 9.3 meV per Mn below parallel spins.", "By our own fit to the orders' energies, the couplings compete. So a non-collinear order, which this search leaves out, is likely to be lower on the undistorted crystal, although this order's distortion can make up for that.", "In its magnetic order, a distortion shifts atoms by up to 0.01 Å, which is averaged out in the structure that is given.", "The ground state's Fermi level lies about 0.4 eV below a gap of about 0.8 eV, with 4 holes between them for every 30 atoms."]}}